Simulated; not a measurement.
{"material": "amorphous Zn₇₀Sn₁₈In₁₂ oxide", "family": "amorphous oxide semiconductors", "design": {"base": "Zn", "second": "Sn", "second_percent": 18, "third": "In", "third_percent": 12, "fourth": null, "fourth_percent": 0}, "nominal_atomic_percent": {"In": 5.36, "O": 55.36, "Sn": 8.04, "Zn": 31.25}, "method": "One cell of this glass, which learned potentials quenched from the melt and DFT then relaxed. One cell's values scatter about the glass's. Springs kept the hot anions from pairing. So fast a quench leaves more disorder than a real glass has, and the composition may really crystallise or unmix. VASP then calculated the cells in r²SCAN+rVV10 at one k-point, without spin. A learned potential proposes how the ions follow a strain or a field, and directions in which it slides are pinned. That can leave one cell's modulus a fifth too high. The moduli are Voigt's averages, an upper bound. Neighbours are counted within 1.32 times the cation's usual distance to its three nearest anions, and their means are over the cations. The mean bond length averages each kind of bond's median. The formation energy is from the elements' crystals and molecules, with no correction. The electrons' responses are plain r²SCAN's. The spectrum is of independent electrons on a finer mesh, with the empty bands raised by HSE06's shift. Tauc's line is fitted where α is 30,000 to 200,000 per cm, and no gap is given where it ends well below the cells' lowest transitions. The index is at 633 nm, from ε∞ in a finite field, with that spectrum's dispersion.", "check_against_measurements": {"summary": "Against measurements on dense films and bulk glasses of oxides and oxynitrides, this method's mean error, and its root-mean-square error in a change, were: density 1% low and 5% (45 cases); Young's modulus 18% low and 21% (29 cases); index 1% high and 3% (34 cases); dielectric constant κ 3% low and 37% (76 cases); Tauc gap 13% low and 23% (31 cases, and 1 with no value). Over amorphous materials of all sorts, they were 1% high and 2% for 50 bond lengths, and 1% high and 13% for 53 coordination numbers. No formation energy or thermal conductivity was compared.", "properties": {"density": {"bar": "met", "least_change_taken_as_resolved": "12%"}, "Young's modulus": {"bar": "missed, with an error in a change of 21% (23% among films), against a bar of 11% and 64% for predicting no change", "least_change_taken_as_resolved": "26%"}, "refractive index": {"bar": "missed, with an error in a change of 4.1% among films, against a bar of 3.5% and 19% for predicting no change", "least_change_taken_as_resolved": "7%"}, "dielectric constant κ": {"bar": "missed, with an error in a change of 37% (45% among films), against a bar of 15% and 90% for predicting no change", "least_change_taken_as_resolved": "57%"}, "mean bond length": {"bar": "missed, with an error in a change of 2.7% among films, against a bar of 2% and 22% for predicting no change", "least_change_taken_as_resolved": "4%"}, "mean coordination number": {"bar": "missed, with an error in a change of 13% (15% among films), against a bar of 10% and 69% for predicting no change", "least_change_taken_as_resolved": "17%"}}}, "atoms_in_the_cell": {"In": 6, "O": 57, "Sn": 8, "Zn": 32}, "density_g_per_cm3": 6.087, "youngs_modulus_gpa": 109.135, "mean_coordination": 4.696, "mean_bond_length_angstrom": 2.032, "formation_energy_ev_per_atom": -1.655, "bulk_modulus_gpa": 99.865, "shear_modulus_gpa": 41.406, "failures": [], "structure_from_the_learned_potential": {"cubic_cell_side_angstrom": 10.876, "positions_angstrom": {"In": [[7.379, 2.576, 1.065], [8.637, 5.651, 5.444], [1.019, 0.95, 9.448], [1.788, 10.209, 1.88], [10.223, 9.357, 3.891], [10.079, 4.765, 10.458]], "O": [[7.273, 8.727, 9.426], [1.26, 2.978, 3.321], [5.25, 6.828, 0.134], [3.25, 5.448, 7.565], [9.467, 9.224, 7.274], [0.616, 0.232, 6.327], [4.087, 3.693, 4.57], [3.63, 9.642, 6.387], [8.308, 4.108, 7.057], [8.308, 3.486, 10.254], [0.319, 4.291, 8.818], [2.941, 0.987, 5.075], [8.56, 6.056, 9.574], [8.632, 10.536, 4.967], [5.39, 0.433, 3.59], [2.56, 2.085, 10.283], [6.389, 4.214, 2.151], [5.368, 2.121, 0.598], [2.869, 4.133, 1.49], [10.223, 1.56, 8.414], [3.802, 2.244, 7.65], [8.044, 0.734, 10.872], [2.327, 6.476, 9.99], [0.035, 6.003, 1.058], [1.418, 3.285, 6.134], [6.341, 2.893, 8.548], [4.581, 4.265, 10.051], [9.059, 9.579, 2.131], [10.561, 8.638, 10.34], [9.165, 7.677, 4.893], [6.22, 8.372, 6.102], [6.055, 6.058, 8.337], [5.893, 7.762, 2.905], [6.991, 2.495, 4.892], [8.171, 7.099, 1.418], [10.454, 5.719, 6.492], [10.801, 3.339, 1.003], [9.122, 4.666, 3.608], [3.554, 6.975, 5.039], [1.97, 10.169, 8.729], [4.247, 8.029, 8.55], [1.251, 5.708, 3.746], [0.724, 8.421, 2.418], [3.333, 9.207, 3.094], [0.987, 8.552, 5.106], [3.01, 9.155, 0.371], [3.19, 6.698, 2.185], [5.015, 0.278, 9.343], [3.07, 1.127, 2.1], [5.789, 9.717, 1.052], [9.95, 2.19, 5.571], [0.554, 0.661, 0.663], [6.729, 5.699, 4.598], [7.804, 0.831, 7.541], [1.369, 7.67, 7.681], [0.46, 0.244, 3.417], [8.413, 1.638, 2.603]], "Sn": [[2.131, 7.584, 3.725], [1.026, 1.613, 4.845], [7.368, 4.642, 8.76], [4.232, 6.105, 9.31], [9.547, 0.396, 6.714], [4.551, 2.273, 9.524], [1.693, 2.439, 1.294], [4.448, 8.149, 1.503]], "Zn": [[7.329, 8.826, 2.14], [10.067, 7.819, 1.163], [3.318, 3.768, 6.554], [5.97, 3.971, 4.164], [10.391, 3.418, 7.296], [1.384, 5.739, 8.268], [0.844, 4.906, 5.374], [4.898, 0.482, 1.607], [7.965, 8.877, 5.85], [3.297, 7.522, 6.858], [7.194, 7.108, 10.615], [4.773, 4.191, 1.096], [7.009, 2.428, 6.769], [7.403, 5.888, 2.671], [3.753, 9.716, 9.48], [6.623, 10.409, 10.214], [8.847, 2.823, 4.105], [3.65, 0.559, 6.943], [6.134, 8.103, 7.957], [10.734, 4.66, 2.548], [1.972, 5.892, 0.895], [9.548, 0.442, 1.392], [7.244, 0.682, 4.007], [5.462, 7.223, 4.74], [10.633, 7.686, 6.458], [1.433, 8.307, 9.638], [1.674, 9.564, 6.775], [2.786, 4.515, 3.424], [4.142, 10.108, 4.599], [9.18, 8.707, 9.115], [4.024, 1.889, 3.8], [8.389, 1.671, 9.233]]}}, "structure_relaxed_by_dft": {"cubic_cell_side_angstrom": 10.82, "positions_angstrom": {"In": [[7.348, 2.584, 1.08], [8.603, 5.609, 5.438], [0.993, 0.978, 9.378], [1.786, 10.161, 1.872], [10.169, 9.312, 3.876], [10.021, 4.769, 10.407]], "O": [[7.229, 8.681, 9.35], [1.258, 2.966, 3.31], [5.226, 6.762, 0.136], [3.227, 5.419, 7.518], [9.41, 9.149, 7.223], [0.6, 0.227, 6.31], [4.069, 3.672, 4.536], [3.607, 9.568, 6.374], [8.264, 4.078, 7.012], [8.242, 3.549, 10.239], [0.33, 4.22, 8.801], [2.934, 0.966, 5.065], [8.56, 6.097, 9.445], [8.596, 10.471, 4.934], [5.366, 0.4, 3.55], [2.547, 2.101, 10.208], [6.368, 4.216, 2.151], [5.338, 2.126, 0.611], [2.856, 4.105, 1.472], [10.113, 1.548, 8.378], [3.842, 2.244, 7.595], [7.996, 0.76, 10.818], [2.315, 6.432, 9.939], [0.037, 5.981, 1.057], [1.42, 3.247, 6.125], [6.358, 2.851, 8.541], [4.605, 4.253, 9.987], [9.014, 9.534, 2.119], [10.512, 8.62, 10.291], [9.111, 7.613, 4.853], [6.128, 8.424, 6.026], [6.019, 6.034, 8.239], [5.875, 7.7, 2.892], [6.926, 2.462, 4.86], [8.135, 7.053, 1.384], [10.419, 5.671, 6.489], [10.719, 3.317, 0.997], [9.061, 4.65, 3.598], [3.517, 6.899, 5.015], [1.972, 10.15, 8.691], [4.229, 7.994, 8.522], [1.224, 5.686, 3.725], [0.725, 8.382, 2.402], [3.328, 9.147, 3.079], [0.978, 8.505, 5.085], [2.982, 9.091, 0.363], [3.191, 6.633, 2.186], [5.001, 0.286, 9.294], [3.061, 1.117, 2.08], [5.762, 9.643, 1.023], [9.892, 2.175, 5.552], [0.56, 0.658, 0.646], [6.696, 5.682, 4.622], [7.708, 0.774, 7.487], [1.359, 7.637, 7.666], [0.463, 0.244, 3.4], [8.378, 1.623, 2.594]], "Sn": [[2.114, 7.543, 3.706], [1.024, 1.603, 4.832], [7.337, 4.643, 8.705], [4.21, 6.071, 9.252], [9.473, 0.382, 6.691], [4.534, 2.269, 9.486], [1.677, 2.428, 1.284], [4.429, 8.095, 1.494]], "Zn": [[7.29, 8.791, 2.127], [10.01, 7.797, 1.163], [3.325, 3.749, 6.503], [5.947, 3.967, 4.152], [10.325, 3.396, 7.26], [1.357, 5.693, 8.23], [0.867, 4.872, 5.357], [4.881, 0.467, 1.567], [7.908, 8.81, 5.807], [3.27, 7.478, 6.826], [7.15, 7.078, 10.543], [4.761, 4.197, 1.096], [6.909, 2.385, 6.729], [7.356, 5.894, 2.681], [3.743, 9.678, 9.436], [6.617, 10.355, 10.132], [8.798, 2.803, 4.088], [3.638, 0.541, 6.937], [6.092, 8.096, 7.878], [10.67, 4.638, 2.545], [1.961, 5.848, 0.89], [9.506, 0.446, 1.358], [7.213, 0.655, 3.972], [5.416, 7.174, 4.729], [10.582, 7.637, 6.437], [1.446, 8.279, 9.623], [1.652, 9.517, 6.76], [2.785, 4.521, 3.398], [4.147, 10.029, 4.598], [9.14, 8.556, 9.05], [4.014, 1.863, 3.778], [8.267, 1.694, 9.163]]}}, "run_times": ["melt and quench on the learned potential PET-MAD-S 1.6 (with VASP's single points, to correct its pressure), 6 runs (101 to 103 atoms): 2,434 to 5,133 s each on 16 vCPUs (AMD EPYC).", "r²SCAN+rVV10 relaxation in VASP, 6 runs (101 to 103 atoms): 752 to 4,047 s each on 16 vCPUs (AMD EPYC, Intel Xeon).", "r²SCAN response to a field in VASP, 4 runs (101 to 103 atoms): 1,685 to 4,205 s each on 16 vCPUs (AMD EPYC, Intel Xeon).", "r²SCAN+rVV10 force constants in VASP, 4 runs (101 to 103 atoms): 1,399 to 1,534 s each on 16 vCPUs (AMD EPYC, Intel Xeon).", "r²SCAN+rVV10 elastic constants in VASP, 6 runs (101 to 103 atoms): 1,929 to 5,848 s each on 16 vCPUs (AMD EPYC, Intel Xeon).", "HSE06 levels in VASP, 4 runs (101 to 103 atoms): 235 to 461 s each on 16 vCPUs (AMD EPYC).", "r²SCAN optical spectrum in VASP, 4 runs (101 to 103 atoms): 1,387 to 2,491 s each on 16 vCPUs (AMD EPYC, Intel Xeon)."]}